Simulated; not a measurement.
{"material": "amorphous B₇₈C₁₃H₉ at 2.095 g/cm³", "nominal_atomic_percent": {"B": 78.0, "C": 13.0, "H": 9.0}, "how_its_cells_were_made": "Learned potentials (NEPs) cooled 6 melts of about 107 atoms (starting temperature 2300 to 3000 K) at 5.6 to 21 K/ps, at the stated density. Of several coolings of each, the amorphous one of lowest energy was annealed by the learned potential PET-MAD. The amorphous ones were 6 from NEP89. VASP, in r²SCAN+rVV10 without spin, then relaxed each glass's atoms at 0 K. Springs hindered gas molecules from forming while it was hot. The density is an input. So fast a quench leaves far more dangling bonds than a real film has, and the composition may really crystallise or unmix.", "cell": "Number 4 of 6. One cell's values scatter about the glass's.", "atoms_in_the_cell": {"B": 84, "C": 14, "H": 10}, "structure": {"method": "A learned potential's quench, last relaxed in r²SCAN+rVV10 by our DFT code.", "cubic_cell_side_angstrom": 9.513, "positions_angstrom": {"B": [[5.87, 6.61, 4.29], [3.49, 0.32, 2.86], [7.96, 0.57, 3.11], [1.78, 7.61, 4.72], [4.82, 3.13, 1.78], [4.58, 7.78, 0.76], [8.59, 5.65, 4.05], [7.72, 5.31, 5.6], [6.34, 7.37, 0.66], [0.15, 8.33, 4.87], [9.35, 3.55, 9.48], [5.82, 2.21, 0.8], [6.53, 5.17, 3.73], [3.56, 0.23, 4.65], [4.89, 1.14, 3.89], [3.33, 2.3, 2.33], [4.22, 8.29, 2.28], [1.34, 0.56, 2.41], [2.27, 4.65, 3.51], [1.92, 2.18, 5.07], [1.67, 2.98, 6.65], [5.27, 0.21, 2.38], [4.25, 8.21, 5.05], [5.64, 8.83, 7.77], [7.61, 0.71, 1.36], [4.6, 3.27, 6.52], [8.51, 6.94, 5.53], [8.78, 4.25, 6.52], [8.9, 1.63, 0.58], [4.8, 1.74, 7.0], [6.39, 0.15, 3.8], [3.27, 3.6, 1.04], [5.95, 8.1, 2.95], [3.87, 5.5, 3.09], [0.63, 2.17, 1.85], [0.54, 8.64, 1.65], [5.77, 8.96, 0.03], [3.03, 1.87, 6.62], [1.94, 3.34, 2.23], [6.09, 8.21, 4.73], [7.86, 2.75, 9.11], [8.61, 8.37, 8.54], [4.4, 7.17, 3.55], [0.8, 4.98, 4.28], [5.06, 6.11, 0.4], [6.52, 6.25, 8.82], [7.38, 6.32, 2.92], [3.69, 1.76, 8.3], [1.62, 6.42, 7.32], [2.64, 5.05, 1.84], [8.92, 9.34, 0.42], [4.46, 7.5, 7.55], [3.06, 3.46, 8.9], [4.15, 4.51, 7.68], [8.77, 4.06, 4.76], [2.74, 3.0, 3.82], [2.37, 4.91, 8.03], [6.68, 6.88, 5.95], [6.96, 7.99, 8.6], [8.36, 2.06, 2.23], [0.93, 0.67, 0.7], [1.21, 3.62, 8.45], [3.9, 4.24, 4.28], [0.24, 7.26, 7.88], [4.43, 4.9, 1.5], [3.76, 6.98, 9.03], [4.17, 8.67, 8.85], [9.47, 5.97, 6.66], [3.1, 8.28, 3.74], [9.48, 8.76, 6.86], [6.03, 5.27, 5.38], [1.05, 4.63, 6.9], [2.17, 6.44, 8.99], [9.44, 9.13, 3.33], [0.7, 3.66, 5.54], [1.52, 9.01, 5.94], [5.09, 2.97, 8.15], [0.38, 6.61, 4.72], [0.04, 1.36, 3.33], [8.28, 8.7, 1.99], [2.03, 2.17, 8.16], [4.9, 5.94, 8.18], [5.21, 4.3, 3.01], [4.51, 2.74, 3.51]], "C": [[1.79, 6.21, 1.1], [5.3, 0.03, 5.2], [6.42, 2.78, 8.99], [1.19, 7.28, 1.37], [2.44, 0.77, 5.58], [4.74, 4.41, 5.61], [6.03, 0.67, 1.05], [3.66, 7.6, 6.29], [3.23, 0.36, 8.85], [2.33, 7.3, 6.18], [5.67, 0.48, 6.62], [7.18, 7.53, 2.03], [6.08, 7.17, 7.43], [1.96, 0.82, 9.07]], "H": [[7.75, 3.07, 2.36], [8.15, 3.17, 4.31], [9.18, 4.38, 0.81], [8.25, 3.49, 7.28], [0.3, 1.84, 4.39], [7.39, 5.45, 8.72], [9.05, 7.03, 8.87], [1.19, 9.24, 7.2], [8.76, 0.19, 7.06], [6.71, 0.85, 6.55]]}}, "density": {"method": "It's an input.", "g_per_cm3": 2.1}, "pressure": {"method": "The static pressure at that density, in r²SCAN+rVV10 by our DFT code.", "known_error": "It was within 1.5 GPa of VASP's in 19 films. It depends on the quench, and isn't a prediction of a deposited film's stress.", "gpa": -2.0}, "thermal_conductivity": {"method": "Calculated by the harmonic theory of Allen and Feldman, in r²SCAN+rVV10 without spin, by our plane-wave PAW DFT code. That relaxed the cell's atoms again at its volume, to 0.003 eV/Å, and found its force constants by perturbation theory, at 500 eV and the k-point (¼, ¼, ¼). They were interpolated to 4×4×4 wavevectors. The long-ranged forces of the Born charges are left out in this cell, where the filled and empty levels at that k-point, which may be a defect's, lie within 0.5 eV, and the levels there are smeared by 0.05 eV. A mode's diffusivity sums its couplings to the others by the heat flux, and we gave that sum's delta function a Gaussian's standard deviation of 2.1 meV, which is four spacings of the lower half of the modes. The modes have Bose–Einstein statistics, and the structure is frozen at every temperature. Anharmonicity, the long free paths of sound waves, any electrons' heat and a film's interfaces are left out.", "known_error": "It failed its check, and can read far too low. For 17 films of silicon nitride, silicon and carbon at room temperature, it gave a median 0.7 of the measured value, and 0.4 to 1.0 for eight in ten. It told them apart no better than one constant does. Hydrogenated silicon came out at a third of the measured value, and a bulk diamond-like carbon at under a tenth. Three carbon films read 0.8 to 1.5 at room temperature, and 0.4 to 0.9 at 100 K.", "cautions": ["Some of these results are doubtful; see the notes after them."], "at_300_k_w_per_m_k": 1.31, "along_x_y_and_z_at_300_k_w_per_m_k": [1.27, 1.26, 1.39], "by_temperature_w_per_m_k": {"100 K": 0.407, "150 K": 0.691, "200 K": 0.943, "250 K": 1.15, "300 K": 1.31, "400 K": 1.52, "500 K": 1.65, "600 K": 1.73}, "notes_on_the_results": {"cautions": ["In this cell, halving or doubling the Gaussian changes the value at 100 K by 26%."]}}, "run_times": ["r²SCAN+rVV10 relaxation, perturbation theory and Allen–Feldman sums in our DFT code (108 atoms): 289 s on 16 vCPUs (AMD EPYC)."]}